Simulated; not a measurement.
{"formula": "C26H36Cd2N2S6", "space_group": "P-1", "property": "surface energy and band edges", "of": {"face": "(-1 1 1)", "termination": "H (out of HS), with H at 0.65 Å, C (out of CH) at 0.85 Å, half a plane of H at 0.95 Å, H (out of CH) at 1.07 Å, H2S at 1.49 Å, C at 1.75 Å, S (out of HS) at 1.89 Å and CdNH2 at 2.11 Å beneath it as cut"}, "method": {"name": "r²SCAN+rVV10 on a slab, with HSE06 for the band edges that are marked so", "program": "dft", "known_error": "In our tests on ten faces, ionisation energies were on average 0.4 eV off in HSE06 and 0.8 in r²SCAN, and up to 1.1 and 1.7 too low (MgO), and seven faces' affinities 0.3 and 0.4 eV off on average, and up to 0.9 and 1.2; the surface energy is untested."}, "notes": ["The cut isn't flat, but goes round some atoms.", "The cut breaks 1.5 Cd–S (2.58 Å) bonds per nm², for the two new faces together.", "The slab is bare and stoichiometric. A learned potential (PET-OMat) chose its cut and starting positions, from which r²SCAN+rVV10 relaxed it, with its middle held. A reconstruction may have been missed.", "The remaining notes are on the crystal's structure and ground state.", "The gap in r²SCAN+rVV10 is typically 20 to 30% too narrow, by our tests."], "caution": "Some of these results are doubtful; see the notes after them.", "values": {"surface_energy_J_per_m2": 0.19, "ionisation_energy_eV": 4.81, "electron_affinity_eV": 1.93, "ionisation_energy_hse06_eV": 5.16, "electron_affinity_hse06_eV": 1.59, "gap_at_face_eV": 2.88, "tensile_surface_stress_averaged_over_directions_N_per_m": 0.0, "outer_atoms_move_out_from_slab_middle_A": {"H": -0.74}}, "structure": {"cell": {"a": 8.664, "b": 9.319, "c": 11.225, "alpha": 105.24, "beta": 107.44, "gamma": 102.08}, "sites": [["N", "2i", 0.1419, 0.0478, 0.2813], ["H", "2i", 0.0521, 0.8782, 0.8257], ["H", "2i", 0.0116, 0.1878, 0.8032], ["H", "2i", 0.1059, -0.0281, 0.7177], ["H", "2i", 0.0283, 0.8972, 0.0805], ["H", "2i", 0.0386, 0.2235, 0.3509], ["H", "2i", 0.1229, 0.4206, 0.1917], ["H", "2i", 0.1342, 0.501, 0.8345], ["H", "2i", 0.1941, 0.8472, 0.185], ["H", "2i", 0.1132, 0.9517, 0.427], ["H", "2i", 0.2471, 0.1501, 0.4914], ["H", "2i", 0.2507, 0.5959, 0.4593], ["H", "2i", 0.3348, 0.8067, 0.7726], ["H", "2i", 0.2278, 0.1547, 0.1584], ["H", "2i", 0.3124, 0.2719, 0.3309], ["H", "2i", 0.3686, 0.7229, 0.9648], ["H", "2i", 0.3219, 0.9945, 0.4225], ["H", "2i", 0.4446, 0.6462, 0.3459], ["H", "2i", 0.386, 0.111, 0.2742], ["Cd", "2i", 0.4031, 0.3669, 0.829], ["C", "2i", -0.0052, 0.1101, 0.2716], ["C", "2i", 0.069, 0.455, 0.1072], ["C", "2i", 0.0764, 0.5002, 0.9078], ["C", "2i", 0.0844, 0.8891, 0.1782], ["C", "2i", 0.1477, 0.4541, 0.0152], ["C", "2i", 0.2119, 1.0354, 0.4161], ["C", "2i", 0.2773, 0.1547, 0.2598], ["C", "2i", 0.3599, 0.5532, 0.4775], ["C", "2i", 0.407, 0.8929, 0.8719], ["C", "2i", 0.3858, 0.4711, 0.5663], ["C", "2i", 0.4273, 0.8449, 0.9812], ["C", "2i", 0.4788, 0.0497, 0.8887], ["C", "2i", 0.4707, 0.581, 0.4128], ["S", "2i", 0.2351, 0.4341, 0.6397], ["S", "2i", 0.3243, 0.3835, 0.0348], ["S", "2i", 0.4504, 0.1082, 0.7481]], "relaxed_in": "r²SCAN+rVV10", "starting_structure": "a measured one from the Crystallography Open Database", "slab": {"atoms": 216, "thickness_A": 17.6, "surface_cell": {"a": 11.32, "b": 11.95, "gamma": 89.4}}}, "ground_state": {"method": "r²SCAN+rVV10", "program": "dft", "energy_above_hull_meV_per_atom": 146, "magnetic_order": "none"}, "notes_on_the_results": {"notes": ["Relaxing moves H atoms by up to 1.8 Å, so the values are of a face that has rearranged, and may no longer end as it was cut.", "The remaining notes are on the crystal's structure and ground state.", "The crystal's relaxation moved far from the starting structure.", "Its volume ends 6% smaller than in the measured structure from which it began."]}, "run_times": {"this_property": ["The learned potential PET-OMat, first guess at the structure, which DFT may not use (72 atoms): 45 s on 4 vCPUs (AMD EPYC).", "The learned potential PET-OMat, screening and relaxations of candidate slabs, 6 runs: from 9 s (at most 128 atoms) to 41 min (at most 200 atoms, 11 faces) on 16 vCPUs, summing to 59 min.", "r²SCAN+rVV10 relaxation in a fixed cell, 6 runs (4 k-points, cell with vacuum): from 1.9 min (144 atoms, 14 steps) to 4.0 min (216 atoms, 16 steps) on 16 vCPUs (AMD EPYC), summing to 18 min.", "r²SCAN+rVV10 single point, 17 runs: from 13 s (72 atoms, 20 k-points) to 7.6 min (216 atoms, 42 k-points, cell with vacuum) on 16 vCPUs (AMD EPYC), summing to 22 min.", "r²SCAN+rVV10 single point with band energies, 5 runs: from 8 s (72 atoms, 12 k-points, bands at 1 k-point) to 3.1 min (216 atoms, 9 k-points, bands at 17 k-points, cell with vacuum) on 16 vCPUs (AMD EPYC), summing to 7.7 min.", "HSE06 single point with band energies (72 atoms, 12 k-points, bands at 3 k-points): 57 s on 32 vCPUs (AMD EPYC).", "HSE06 single point, 3 runs (144 atoms, 4 k-points, cell with vacuum): 1.9 to 3.6 min each on 16 vCPUs (AMD EPYC), summing to 7.8 min.", "Together these used 31 vCPU-hours.", "These runs were for 4 cuts of its faces together."]}}